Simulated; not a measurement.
{"formula": "CsNdNb2O7", "space_group": "Pmc2_1", "property": "effective masses", "method": {"name": "r²SCAN without spin–orbit coupling or phonons, as the bare bands' conductivity masses, averaged over each edge's carriers at 300 K", "program": "Our DFT code and BoltzTraP2 26.3.1"}, "notes": ["A carrier's mass is the harmonic mean over directions.", "The distance to the next band is the least at one k-point, among the states within 0.1 eV of the edge.", "Real 4f levels, which are left out, can lie within the gap, and then take the place of a band edge.", "Values are capped at 50 mₑ. A heavier mass is only rough, and the interpolation's noise can make it far too light.", "Coordinates of k are in the reciprocal axes of the conventional cell.", "The remaining notes are on the crystal's structure and ground state.", "Nd is calculated as trivalent, with its 4f electrons held in the core, so their moment and levels are left out. Its PAW file is pslibrary's, regenerated with an added f projector that was set by agreement with VASP.", "The gap in r²SCAN is usually too narrow, but the 4f levels that are left out, above all Pr's and Tb's, can really lie inside a wide gap, and make the real one narrower still."], "caution": "Some of these results are doubtful; see the notes after them.", "values": {"electron_mass_mₑ": 0.94, "electron_masses_by_direction_mₑ": {"along c": 0.56, "along b": 0.71, "along a": "over 50"}, "electron_density_of_states_mass_mₑ": 2.2, "effective_density_of_conduction_states_at_300_K_per_cm3": 8.2e+19, "conduction_bottom_at": "zone-boundary point k = (0.5, 0, 0)", "distance_to_the_next_conduction_band_eV": 0.02, "hole_mass_mₑ": 7.4, "hole_masses_by_direction_mₑ": {"along c": 5.4, "along a": 6.9, "along b": 14}, "hole_density_of_states_mass_mₑ": 7.8, "effective_density_of_valence_states_at_300_K_per_cm3": 5.5e+20, "valence_top_at": "zone-boundary point k = (0, 0.5, 0)", "distance_to_the_next_valence_band_eV": 0.0}, "structure": {"cell": {"a": 11.315, "b": 5.441, "c": 5.48}, "sites": [["Cs", "2a", 0, 0.2378, 0], ["Nd", "2b", 0.5, 0.2502, 0.0234], ["Nb", "4c", 0.2985, 0.249, 0.4875], ["O", "2b", 0.5, 0.1774, 0.4601], ["O", "4c", 0.1445, 0.2993, 0.4954], ["O", "4c", 0.3098, 0.0531, 0.1742], ["O", "4c", 0.3556, 0.4674, 0.7571]], "relaxed_in": "r²SCAN", "starting_structure": "a measured one from the Crystallography Open Database"}, "ground_state": {"method": "r²SCAN", "program": "our DFT code", "energy_above_hull_meV_per_atom": 13, "magnetic_order_without_4f_moments": "none"}, "notes_on_the_results": {"notes": ["Electrons, whose edge lies at the zone-boundary point k = (0.5, 0, 0): 0.56 mₑ along c, 0.71 along b and 6100 along a, with a harmonic mean of 0.94. Their density-of-states mass, with all bands and valleys, is 2.21 mₑ. At the edge's own wavevector, the next band lies 0.02 eV higher. Among the states within 0.1 eV of the edge, that vertical distance is no smaller.", "A check of the slopes at some points suggests that the interpolation makes the holes about 8% too heavy."], "on_the_method": {"known_error": "We have no test on bands as narrow as its holes', whose masses depend strongly on the functional, and whose real carriers often hop as small polarons."}}, "run_times": {"this_property": ["Our DFT code, r²SCAN single point with band energies, 5 runs (22 atoms, 36 k-points): from 15 s (bands at 40 k-points) to 54 s (bands at 320 k-points) on 16 vCPUs (AMD EPYC), summing to 3.0 min.", "BoltzTraP2, band interpolation and Boltzmann transport (22 atoms, 8 bands, 372 irreducible k-points): 5 s on 4 vCPUs (Intel Xeon).", "Together these used 49 vCPU-minutes."]}}